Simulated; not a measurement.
{"material": "amorphous Ge₁₆As₁₁Se₇₃", "nominal_atomic_percent": {"As": 11.0, "Ge": 16.0, "Se": 73.0}, "how_its_cells_were_made": "A learned potential (a NEP) cooled 6 melts of about 100 atoms (starting temperature 1200 K) at 0.7 K/ps, under 0.3 GPa, and another, PET-MAD, annealed them. VASP, in r²SCAN+rVV10 without spin, then relaxed each glass's atoms and volume at 0 K. The melts were cooled under a load, which was chosen to bring six trial glasses near their measured densities. So fast a quench leaves more disorder than a real glass has, and the composition may really crystallise or unmix.", "cell": "Number 2 of 6. One cell's values scatter about the glass's.", "atoms_in_the_cell": {"As": 12, "Ge": 16, "Se": 74}, "structure": {"method": "A learned potential's quench, last relaxed in r²SCAN+rVV10 by our DFT code.", "cubic_cell_side_angstrom": 14.477, "positions_angstrom": {"As": [[7.57, 2.6, 0.63], [13.55, 11.91, 13.01], [9.43, 0.6, 3.16], [2.07, 3.8, 10.66], [9.51, 11.16, 7.91], [5.01, 0.75, 13.83], [4.32, 6.54, 11.56], [9.93, 5.87, 5.89], [10.25, 8.8, 7.65], [14.0, 4.7, 14.22], [0.31, 9.94, 1.18], [13.36, 4.57, 5.25]], "Ge": [[11.61, 10.24, 10.66], [0.49, 12.29, 4.04], [7.13, 11.81, 3.09], [7.96, 8.25, 1.7], [5.95, 0.1, 4.96], [7.82, 9.11, 12.69], [9.69, 9.51, 4.24], [1.93, 8.69, 7.74], [6.45, 14.17, 11.0], [12.64, 0.0, 2.58], [8.64, 1.86, 11.64], [4.6, 4.83, 0.19], [1.65, 1.43, 7.84], [13.9, 0.81, 14.3], [5.69, 10.66, 10.23], [4.32, 2.62, 5.77]], "Se": [[1.82, 13.6, 7.31], [13.99, 2.66, 12.85], [8.8, 5.17, 8.68], [10.24, 8.72, 2.09], [11.52, 1.26, 4.24], [6.38, 10.04, 1.69], [0.34, 4.67, 3.23], [11.81, 13.83, 8.98], [14.44, 13.71, 5.86], [5.07, 4.38, 12.41], [8.27, 0.56, 5.29], [12.71, 12.21, 3.27], [7.43, 6.79, 3.51], [11.56, 9.36, 5.64], [11.36, 9.28, 12.87], [7.29, 13.67, 1.58], [0.02, 4.02, 9.3], [10.17, 1.07, 8.44], [6.67, 1.94, 10.3], [0.87, 6.93, 3.19], [11.56, 12.35, 7.24], [11.69, 0.11, 0.39], [9.36, 2.81, 2.21], [8.95, 3.74, 5.39], [1.96, 2.87, 5.98], [0.1, 7.55, 1.01], [7.93, 3.31, 7.5], [7.61, 8.61, 5.01], [0.28, 1.0, 2.08], [4.91, 13.74, 1.25], [5.36, 12.29, 4.61], [2.91, 3.34, 1.01], [4.11, 9.05, 6.84], [2.8, 1.71, 13.82], [8.66, 3.64, 13.21], [11.04, 5.2, 7.96], [13.58, 11.58, 10.64], [0.59, 13.78, 12.89], [9.22, 11.83, 4.19], [0.29, 10.22, 6.96], [8.3, 14.15, 12.51], [3.41, 5.56, 9.58], [7.71, 7.19, 14.08], [6.57, 12.66, 9.19], [3.06, 1.84, 9.71], [2.31, 9.12, 10.06], [6.47, 8.66, 9.19], [10.63, 2.28, 10.38], [4.23, 8.0, 4.72], [11.65, 4.92, 0.28], [9.52, 10.6, 13.46], [11.55, 5.61, 4.08], [3.44, 11.15, 9.66], [13.55, 6.11, 12.29], [3.56, 5.79, 4.77], [3.82, 7.08, 0.38], [1.11, 6.45, 7.77], [8.24, 7.96, 10.65], [12.14, 8.55, 9.1], [5.89, 10.48, 12.58], [0.66, 10.11, 13.3], [13.96, 1.81, 8.7], [5.22, 0.87, 7.12], [2.58, 10.42, 2.0], [6.48, 4.52, 1.63], [9.58, 11.4, 10.25], [4.38, 13.75, 12.05], [5.31, 4.75, 6.12], [13.75, 6.71, 6.25], [1.83, 12.67, 2.07], [1.22, 10.15, 4.73], [2.38, 6.85, 13.02], [11.29, 5.24, 12.43], [4.75, 1.64, 3.63]]}}, "density": {"method": "The volume that VASP's r²SCAN+rVV10 gave after the learned potential's quench.", "known_error": "It was about 4% under the measured density in 32 chalcogenide glasses and films.", "g_per_cm3": 4.33}, "thermal_conductivity": {"method": "Calculated by the harmonic theory of Allen and Feldman, in r²SCAN+rVV10 without spin, by our plane-wave PAW DFT code. That relaxed the cell's atoms again at its volume, to 0.003 eV/Å, and found its force constants by perturbation theory, at 300 eV and Γ. They were interpolated to 4×4×4 wavevectors, with the long-ranged forces of the Born charges. A mode's diffusivity sums its couplings to the others by the heat flux, and we gave that sum's delta function a Gaussian's standard deviation of 0.38 meV, which is four spacings of the lower half of the modes. The modes have Bose–Einstein statistics, and the structure is frozen at every temperature. Anharmonicity, the long free paths of sound waves, any electrons' heat and a film's interfaces are left out.", "known_error": "It usually reads low, and it failed its check on changes. For about 35 chalcogenide glasses and films at room temperature, it gave a median of about 0.75 of the measured value, and 0.6 to 1.15 for eight in ten. Most bulk selenides read about 0.7, as did Ge₂Sb₂Te₅, the best-measured film, while one laboratory's films and two Te-rich glasses mostly read high. It followed the changes among bulk Ge–Ga–Se glasses, but among like tellurides it did worse than assuming none. Other temperatures are unchecked, and many such glasses soften or crystallise below 600 K.", "at_300_k_w_per_m_k": 0.14, "along_x_y_and_z_at_300_k_w_per_m_k": [0.122, 0.156, 0.142], "by_temperature_w_per_m_k": {"100 K": 0.126, "150 K": 0.134, "200 K": 0.137, "250 K": 0.139, "300 K": 0.14, "400 K": 0.141, "500 K": 0.141, "600 K": 0.142}}, "dielectric_response": {"method": "Perturbation theory in r²SCAN+rVV10 by our DFT code, on one shifted k-point, with the ions' part from the harmonic modes at Γ. One soft mode can dominate that part in a cell.", "known_error": "These weren't checked against measurements, and defect levels in a quenched cell's gap can inflate them. In 99 chalcogenide cells the electronic constant was a median 6% above that of a method in VASP, and the static one 9%.", "electronic_dielectric_constant": 6.99, "static_dielectric_constant": 9.18, "mean_born_charges_e": {"As": 1.52, "Ge": 2.39, "Se": -0.76}}, "run_times": ["r²SCAN+rVV10 relaxation, perturbation theory with a field and Allen–Feldman sums in our DFT code (102 atoms): 1,207 s on 16 vCPUs (AMD EPYC)."]}